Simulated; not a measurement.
{"material": "amorphous SiO₂/largely crystalline HfO₂ with an oxide layer of 75% Al and 25% Pb", "family": "dipole layers between amorphous silica and largely crystalline hafnia", "design": {"dopant": "Pb", "codopant": "Al", "share": 75}, "added_cations_1e14_per_cm2": {"Al": 5.44, "Pb": 1.81}, "method": "Learned potentials made this structure. NEP89 quenched the two films, and PET-MAD relaxed them, and then, with every mass set to 25 u, melted the middle of the stack at 5000 K, held it at 3200 K for 4.5 ps, cooled it to 1400 K in 9 ps and then to 100 K, and relaxed it. r²SCAN at 500 eV (PAW, Γ point, dipole correction) then relaxed it for up to 12 steps, towards 0.12 eV/Å. Atoms tagged 0 stayed where the potentials put them, and those tagged 2 moved as one body. The undoped stacks' and crystalline oxides' values were calculated beforehand in the DFT code, with the same PAW files. A threshold shift is the vacuum step of a blank, which is the same stack with a layer of HfO₂, less this stack's.", "check_against_measurements": "This method missed its check: for six elements, differences between mean shifts were 0.32 V off, where 0.25 was allowed and predicting no change gives 0.44. That supports a large change's direction, and not its size. The other quantities are unchecked. Measured with Al alone, in other stacks: +40 mV for each 10¹⁴/cm² (Suarez-Segovia et al., IEEE Electron Device Letters), and +0.12 V for 0.56 nm of its oxide (Zheng et al., IEEE Transactions on Electron Devices, 2022). No measured shift was compared for Pb.", "limits": "There is no silicon channel, gate metal or fixed charge, and the layer was put at the interface by hand. The potentials have no explicit long-range electrostatics. PET-MAD's energies favour large dipoles more than r²SCAN's do, so it probably exaggerates differences between layers. The slab's free faces can set its gap. The melt's height is fixed by an assumed volume for each oxide, which the added thickness mostly repeats.", "note": "This is one small glass. Its step scatters from glass to glass by 0.6 to 1.2 V, depending on the layer, so only the mean of many is a prediction. A state's shares are as the DFT code divides it among the atoms, and another division would give other shares.", "zero_of_the_shifts": "The blank only adds HfO₂ to HfO₂, which should shift nothing, yet its vacuum step lies 0.26 ± 0.05 V from that of the stack with no layer, for an unknown cause. So the zero of these shifts is unsure by about that much, and those from the blank were mostly more negative than the measured ones. This layer's mean shift is negative from the blank and positive from the stack with no layer, so the calculation doesn't show which way it moves a threshold.", "threshold_shift_of_all_cells_V": {"mean": -0.208, "standard_error": 0.081, "cells": 128, "mean_from_the_stack_with_no_layer": 0.057}, "r2SCAN": {"vacuum_step_hafnia_less_silica_eV": -0.598, "slab_gap_eV": 3.54, "highest_filled_state_shares": {"O": 0.95, "Si": 0.0, "Hf": 0.05, "Al": 0.0, "Pb": 0.0}, "lowest_empty_state_shares": {"O": 0.39, "Si": 0.02, "Hf": 0.02, "Al": 0.0, "Pb": 0.57}, "threshold_shift_V": -0.698, "largest_force_left_eV_per_angstrom": 0.116, "dopants": {"Al": {"effective_coordination_number": 4.12, "oxygen_bond_angstrom": 1.789, "share_of_its_oxygens_on_Si": 0.47, "share_of_its_oxygens_on_Hf": 0.47}, "Pb": {"effective_coordination_number": 2.74, "oxygen_bond_angstrom": 2.346, "share_of_its_oxygens_on_Si": 0.33, "share_of_its_oxygens_on_Hf": 0.83}}, "Si_O_Si_bridges": 41, "oxygens_on_one_Si": 14, "O_O_bonds": 0}, "structure_from_the_learned_potentials": {"cell_angstrom": [10.5, 10.5, 29.0], "elements": "O O Si O O O O Si O O O Si O O O Si O Si Si O O O O O O O Si O Si Si O O O Si O O Si O Si O Si O O O O Si O O Si O Si O O O O Si O O Si O O Si Si O O Si Si O Si Si O O O O Hf O O O O O O O O O Hf Hf O Hf Hf O O Hf O Hf O O O Hf O Hf Hf O O O O O O Hf Hf O O O Hf Hf O O Hf O Hf O O Hf O O O Hf O O O O Hf Hf O Hf O O O Hf O O O O Hf Hf O Al O O O Al O Pb O O Al O Al Al Pb O O Al O", "tags": "1000100110000110010010110010011010101111100110011111001110000100111100112212111222122212111221121121212122212211121212112222122111122211211121211111111111111111111", "positions_angstrom": [[6.325, 9.154, 10.081], [10.329, 9.98, 5.67], [3.38, 1.358, 6.373], [6.757, 5.049, 8.566], [0.995, 9.725, 10.097], [6.169, 8.656, 5.869], [4.841, 9.188, 8.052], [2.489, 0.081, 13.922], [9.64, 7.664, 16.068], [3.032, 5.545, 5.444], [8.821, 7.913, 5.745], [7.364, 7.682, 6.413], [7.902, 3.769, 6.597], [8.082, 7.51, 10.695], [3.64, 9.49, 10.318], [0.332, 0.782, 6.488], [10.494, 8.426, 7.778], [4.113, 2.048, 9.399], [10.331, 9.633, 8.867], [9.469, 2.91, 8.594], [9.117, 4.708, 10.77], [4.723, 3.605, 9.194], [5.3, 5.583, 10.748], [5.298, 0.952, 9.657], [10.488, 4.592, 6.889], [1.016, 7.548, 5.479], [10.122, 3.712, 9.94], [3.54, 8.05, 6.107], [9.413, 3.357, 7.033], [8.383, 6.6, 16.233], [10.426, 4.616, 13.022], [0.295, 0.471, 8.091], [0.351, 2.839, 11.114], [10.304, 8.426, 6.148], [4.995, 5.111, 13.375], [1.853, 0.997, 6.052], [4.951, 6.211, 12.205], [8.261, 6.747, 17.887], [2.366, 10.417, 10.74], [6.914, 6.793, 15.682], [0.833, 3.243, 12.67], [9.912, 2.078, 6.166], [6.963, 6.157, 6.109], [7.58, 1.336, 12.42], [0.816, 4.68, 9.357], [3.625, 4.202, 6.21], [1.872, 6.428, 7.61], [8.563, 6.414, 12.866], [7.666, 8.489, 9.487], [2.154, 10.078, 12.375], [5.969, 4.41, 9.84], [1.986, 4.55, 15.627], [3.558, 1.579, 7.98], [3.666, 2.724, 5.521], [2.864, 1.472, 10.417], [5.009, 9.854, 9.511], [3.418, 6.752, 12.58], [4.324, 0.111, 5.906], [2.386, 6.914, 6.126], [5.187, 4.408, 6.578], [7.48, 7.823, 8.012], [7.633, 7.648, 12.281], [4.714, 9.126, 6.45], [2.556, 3.998, 7.434], [7.927, 9.046, 12.985], [8.919, 4.891, 12.401], [6.843, 2.737, 12.168], [0.367, 2.013, 13.591], [6.7, 4.818, 6.955], [1.29, 4.928, 7.846], [6.042, 7.373, 12.45], [8.836, 9.626, 9.417], [6.375, 5.695, 23.491], [1.125, 8.449, 21.731], [3.155, 3.015, 16.846], [1.117, 5.721, 21.54], [3.157, 7.087, 19.532], [4.142, 3.673, 15.124], [9.745, 1.506, 19.272], [4.629, 8.451, 21.719], [4.628, 0.476, 21.534], [6.376, 0.445, 23.487], [8.414, 9.564, 17.68], [2.873, 5.696, 23.485], [9.878, 9.569, 22.028], [8.123, 1.732, 23.124], [2.805, 4.562, 19.917], [8.124, 6.981, 23.121], [1.119, 0.45, 19.317], [1.668, 7.11, 14.773], [0.807, 4.802, 17.844], [4.625, 1.734, 23.118], [4.624, 3.199, 21.729], [4.401, 8.778, 19.2], [6.42, 4.801, 19.882], [9.875, 8.134, 23.556], [4.125, 6.92, 15.856], [8.039, 0.247, 19.29], [6.373, 8.136, 23.543], [4.57, 5.466, 19.352], [4.625, 6.986, 23.113], [5.982, 9.263, 16.595], [6.373, 2.886, 23.552], [4.176, 1.372, 16.648], [1.121, 3.197, 21.728], [9.872, 5.692, 23.491], [8.131, 8.446, 21.731], [9.908, 8.297, 18.142], [9.87, 4.316, 22.021], [9.872, 2.884, 23.549], [6.289, 9.659, 19.808], [9.994, 4.371, 19.951], [8.346, 5.424, 19.421], [2.872, 4.317, 22.021], [9.845, 9.616, 19.829], [2.878, 8.135, 23.542], [2.103, 8.75, 16.282], [9.878, 0.443, 23.5], [10.186, 3.066, 18.094], [5.388, 7.108, 18.339], [2.872, 2.885, 23.548], [2.878, 9.568, 22.017], [8.13, 0.47, 21.543], [4.626, 5.721, 21.536], [10.051, 6.921, 19.601], [1.123, 1.732, 23.12], [2.879, 0.444, 23.485], [3.51, 9.6, 14.805], [7.228, 1.207, 17.65], [4.449, 4.117, 17.823], [3.442, 5.624, 14.592], [6.375, 4.317, 22.023], [8.121, 3.192, 21.728], [1.122, 6.983, 23.12], [3.62, 9.214, 17.416], [3.172, 1.478, 13.954], [8.122, 5.72, 21.539], [1.362, 5.971, 19.463], [1.174, 10.31, 14.914], [2.788, 9.833, 19.889], [1.12, 0.474, 21.539], [10.275, 2.225, 16.348], [6.382, 9.568, 22.017], [0.56, 5.836, 16.08], [5.297, 2.609, 12.547], [4.808, 10.437, 15.824], [9.164, 5.24, 15.795], [0.879, 9.744, 17.642], [8.754, 0.284, 15.042], [10.329, 1.129, 15.005], [2.386, 3.756, 12.831], [6.674, 3.178, 16.619], [7.773, 3.886, 12.939], [1.733, 2.096, 18.318], [5.608, 7.519, 16.595], [8.313, 3.908, 18.078], [7.46, 10.408, 16.368], [3.91, 2.98, 13.481], [1.311, 7.443, 12.504], [1.254, 7.233, 17.492], [6.298, 0.446, 14.912], [7.572, 0.131, 13.651], [6.859, 3.323, 10.626]]}, "structure_after_r2SCAN": {"cell_angstrom": [10.5, 10.5, 29.0], "elements": "O O Si O O O O Si O O O Si O O O Si O Si Si O O O O O O O Si O Si Si O O O Si O O Si O Si O Si O O O O Si O O Si O Si O O O O Si O O Si O O Si Si O O Si Si O Si Si O O O O Hf O O O O O O O O O Hf Hf O Hf Hf O O Hf O Hf O O O Hf O Hf Hf O O O O O O Hf Hf O O O Hf Hf O O Hf O Hf O O Hf O O O Hf O O O O Hf Hf O Hf O O O Hf O O O O Hf Hf O Al O O O Al O Pb O O Al O Al Al Pb O O Al O", "tags": "1000100110000110010010110010011010101111100110011111001110000100111100112212111222122212111221121121212122212211121212112222122111122211211121211111111111111111111", "positions_angstrom": [[6.353, 9.123, 10.088], [10.329, 9.98, 5.67], [3.38, 1.358, 6.373], [6.757, 5.049, 8.566], [1.035, 9.675, 10.023], [6.169, 8.656, 5.869], [4.841, 9.188, 8.052], [2.533, -0.079, 13.766], [9.584, 7.397, 15.736], [3.032, 5.545, 5.444], [8.821, 7.913, 5.745], [7.364, 7.682, 6.413], [7.902, 3.769, 6.597], [8.09, 7.374, 10.615], [3.684, 9.456, 10.293], [0.332, 0.782, 6.488], [10.494, 8.426, 7.778], [4.139, 2.031, 9.394], [10.331, 9.633, 8.867], [9.469, 2.91, 8.594], [9.164, 4.647, 10.786], [4.723, 3.605, 9.194], [5.355, 5.602, 10.658], [5.333, 0.938, 9.619], [10.488, 4.592, 6.889], [1.016, 7.548, 5.479], [10.144, 3.685, 9.914], [3.54, 8.05, 6.107], [9.413, 3.357, 7.033], [8.317, 6.348, 15.923], [10.461, 4.434, 13.028], [0.295, 0.471, 8.091], [0.395, 2.759, 11.013], [10.304, 8.426, 6.148], [5.019, 4.981, 13.214], [1.853, 0.997, 6.052], [4.999, 6.157, 12.129], [8.206, 6.523, 17.571], [2.392, 10.363, 10.675], [6.83, 6.511, 15.395], [0.889, 3.101, 12.565], [9.912, 2.078, 6.166], [6.963, 6.157, 6.109], [7.669, 1.239, 12.204], [0.82, 4.69, 9.355], [3.625, 4.202, 6.21], [1.872, 6.428, 7.61], [8.616, 6.3, 12.826], [7.686, 8.447, 9.491], [2.123, 9.921, 12.253], [5.991, 4.388, 9.814], [2.01, 4.322, 15.407], [3.558, 1.579, 7.98], [3.666, 2.724, 5.521], [2.896, 1.426, 10.404], [5.051, 9.837, 9.506], [3.462, 6.673, 12.436], [4.324, 0.111, 5.906], [2.386, 6.914, 6.126], [5.187, 4.408, 6.578], [7.48, 7.823, 8.012], [7.692, 7.518, 12.209], [4.714, 9.126, 6.45], [2.556, 3.998, 7.434], [8.024, 8.946, 12.803], [8.957, 4.763, 12.412], [6.904, 2.632, 12.033], [0.467, 1.804, 13.398], [6.7, 4.818, 6.955], [1.29, 4.928, 7.846], [6.104, 7.284, 12.439], [8.852, 9.591, 9.45], [6.363, 5.453, 23.15], [1.113, 8.207, 21.389], [3.167, 2.78, 16.614], [1.105, 5.479, 21.198], [3.136, 6.86, 19.19], [4.175, 3.493, 14.915], [9.754, 1.26, 18.978], [4.617, 8.209, 21.378], [4.616, 0.234, 21.192], [6.364, 0.203, 23.145], [8.437, 9.347, 17.359], [2.861, 5.454, 23.144], [9.866, 9.327, 21.687], [8.111, 1.49, 22.782], [2.787, 4.326, 19.559], [8.112, 6.738, 22.78], [1.115, 0.193, 18.996], [1.637, 6.862, 14.467], [0.73, 4.586, 17.518], [4.613, 1.491, 22.776], [4.612, 2.957, 21.387], [4.413, 8.557, 18.931], [6.408, 4.568, 19.557], [9.863, 7.891, 23.214], [4.025, 6.79, 15.645], [8.05, 0.015, 18.976], [6.361, 7.894, 23.201], [4.566, 5.239, 19.033], [4.613, 6.744, 22.771], [6.038, 9.036, 16.248], [6.361, 2.644, 23.211], [4.2, 1.16, 16.382], [1.109, 2.954, 21.386], [9.86, 5.45, 23.15], [8.119, 8.204, 21.389], [9.905, 8.053, 17.803], [9.858, 4.073, 21.68], [9.86, 2.642, 23.207], [6.301, 9.41, 19.487], [9.98, 4.142, 19.625], [8.323, 5.196, 19.09], [2.86, 4.075, 21.68], [9.844, 9.363, 19.5], [2.866, 7.893, 23.201], [2.191, 8.467, 16.027], [9.866, 0.201, 23.158], [10.165, 2.842, 17.828], [5.392, 6.893, 18.052], [2.86, 2.643, 23.206], [2.866, 9.326, 21.676], [8.119, 0.228, 21.202], [4.614, 5.478, 21.194], [10.035, 6.681, 19.258], [1.111, 1.49, 22.778], [2.868, 0.202, 23.143], [3.571, 9.4, 14.542], [7.231, 0.986, 17.366], [4.504, 3.87, 17.54], [3.414, 5.429, 14.379], [6.363, 4.075, 21.681], [8.11, 2.95, 21.387], [1.11, 6.74, 22.778], [3.691, 9.028, 17.134], [3.236, 1.303, 13.713], [8.11, 5.478, 21.198], [1.348, 5.74, 19.123], [1.24, 10.138, 14.758], [2.779, 9.594, 19.566], [1.108, 0.232, 21.198], [10.275, 2.065, 16.063], [6.37, 9.326, 21.676], [0.496, 5.561, 15.734], [5.349, 2.464, 12.355], [4.854, 10.235, 15.568], [9.081, 4.979, 15.489], [0.918, 9.466, 17.354], [8.802, 0.112, 14.805], [10.377, 0.92, 14.79], [2.435, 3.637, 12.685], [6.666, 2.962, 16.295], [7.794, 3.749, 12.893], [1.726, 1.856, 18.013], [5.584, 7.323, 16.32], [8.296, 3.67, 17.776], [7.489, 10.207, 16.083], [3.961, 2.816, 13.29], [1.365, 7.349, 12.242], [1.236, 6.971, 17.137], [6.333, 0.311, 14.652], [7.629, 0.026, 13.427], [6.925, 3.302, 10.534]]}, "run_times": ["melt and quench of 2 cells with the learned potential PET-MAD, 64 runs (163 atoms): 2,264 to 5,360 s each on 4 vCPUs (AMD EPYC, Intel Xeon).", "r²SCAN relaxation, 128 runs (163 atoms): 98 to 851 s each on 16 vCPUs (AMD EPYC, Intel Xeon).", "HSE06 single point, 4 runs (163 atoms): 408 to 839 s each on 16 vCPUs (AMD EPYC, Intel Xeon)."]}